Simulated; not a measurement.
{"material": "amorphous SiO₂/largely crystalline HfO₂ with an oxide layer of 75% Pm and 25% Ce", "family": "dipole layers between amorphous silica and largely crystalline hafnia", "design": {"dopant": "Ce", "codopant": "Pm", "share": 75}, "added_cations_1e14_per_cm2": {"Ce": 1.81, "Pm": 5.44}, "method": "Learned potentials made this structure. NEP89 quenched the two films, and PET-MAD relaxed them, and then, with every mass set to 25 u, melted the middle of the stack at 5000 K, held it at 3200 K for 4.5 ps, cooled it to 1400 K in 9 ps and then to 100 K, and relaxed it. r²SCAN in our DFT code at 500 eV (PAW, Γ point, dipole correction) then relaxed it for up to 12 steps, towards 0.12 eV/Å. Atoms tagged 0 stayed where the potentials put them, and those tagged 2 moved as one body. The undoped stacks' and crystalline oxides' values were calculated beforehand in our DFT code, with the same PAW files. A threshold shift is the vacuum step of a blank, which is the same stack with a layer of HfO₂, less this stack's. The learned potential is poor for open 4f shells, so it melted La in place of Pm, and only the DFT relaxation tells the two apart. There Pm is trivalent, with its 4f electrons held in the core, so their levels are left out of the gap.", "check_against_measurements": "This method missed its check: for six elements, differences between mean shifts were 0.32 V off, where 0.25 was allowed and predicting no change gives 0.44. That supports a large change's direction, and not its size. The other quantities are unchecked. No measured shift was compared for Ce. No measured shift was compared for Pm.", "limits": "There is no silicon channel, gate metal or fixed charge, and the layer was put at the interface by hand. The potentials have no explicit long-range electrostatics. PET-MAD's energies favour large dipoles more than r²SCAN's do, so it probably exaggerates differences between layers. The slab's free faces can set its gap. The melt's height is fixed by an assumed volume for each oxide, which the added thickness mostly repeats.", "note": "This is one small glass. Its step scatters from glass to glass by 0.6 to 1.2 V, depending on the layer, so only the mean of many is a prediction. A state's shares are as our DFT code divides it among the atoms, and another division would give other shares.", "caution": "Some of these results are doubtful; see the notes after them.", "zero_of_the_shifts": "The blank only adds HfO₂ to HfO₂, which should shift nothing, yet its vacuum step lies 0.26 ± 0.05 V from that of the stack with no layer, for an unknown cause. So the zero of these shifts is unsure by about that much, and those from the blank were mostly more negative than the measured ones.", "threshold_shift_of_all_cells_V": {"mean": -0.546, "standard_error": 0.064, "cells": 127, "mean_from_the_stack_with_no_layer": -0.279}, "r2SCAN": {"vacuum_step_hafnia_less_silica_eV": -0.766, "slab_gap_eV": 1.386, "highest_filled_state_shares": {"O": 0.95, "Si": 0.0, "Hf": 0.05, "Pm": 0.0, "Ce": 0.0}, "lowest_empty_state_shares": {"O": 0.04, "Si": 0.0, "Hf": 0.0, "Pm": 0.0, "Ce": 0.96}, "threshold_shift_V": -0.586, "largest_force_left_eV_per_angstrom": 0.313, "dopants": {"Ce": {"effective_coordination_number": 4.33, "oxygen_bond_angstrom": 2.188, "share_of_its_oxygens_on_Si": 0.22, "share_of_its_oxygens_on_Hf": 0.67}, "Pm": {"effective_coordination_number": 5.56, "oxygen_bond_angstrom": 2.344, "share_of_its_oxygens_on_Si": 0.37, "share_of_its_oxygens_on_Hf": 0.67}}, "Si_O_Si_bridges": 43, "oxygens_on_one_Si": 10, "O_O_bonds": 0}, "structure_from_the_learned_potentials": {"cell_angstrom": [10.5, 10.5, 29.0], "elements": "O O O O Si O O Si O Si O Si O O O O O Si Si O O Si Si Si O Si O O O Si O O O Si Si O O O Si O Si O O Si O Si O O Si O O O O O Si O O O O O O Si O Si Si O O O Si O O Si O O Hf O O O O O Hf O Hf Hf O O O Hf Hf O Hf Hf O O Hf Hf O O O O O O O O O Hf O O Hf Hf O O O O O O O Hf O O O Hf Hf Hf O Hf Hf O O O Hf O O O Hf O O O Hf O Hf O Hf O O Pm Pm Pm Pm O O O O O O Pm Ce O O O Ce O O O Pm", "tags": "111010101100111010101010011111110101000001110000000000011001110011110001112212122212112122222111111122121221212212112121112111222212211221112122111111111111111111111", "positions_angstrom": [[4.01, 4.225, 11.324], [7.702, 8.128, 9.696], [9.66, 3.257, 13.175], [5.884, 2.443, 5.408], [0.258, 0.116, 10.523], [0.564, 1.267, 5.323], [6.604, 2.192, 11.734], [8.22, 1.629, 8.208], [9.044, 6.046, 9.102], [4.712, 4.917, 10.021], [4.979, 0.571, 7.174], [3.121, 4.092, 7.591], [5.69, 10.215, 12.532], [0.95, 9.414, 9.664], [9.916, 7.622, 11.023], [8.508, 2.124, 5.169], [9.165, 10.183, 10.369], [9.2, 8.319, 5.786], [1.657, 8.2, 8.92], [8.0, 7.351, 5.18], [5.536, 0.671, 9.899], [5.835, 0.018, 8.427], [8.681, 8.727, 10.863], [1.862, 1.843, 8.686], [3.276, 1.653, 5.54], [4.539, 7.719, 8.96], [8.201, 2.276, 9.699], [3.521, 4.91, 8.92], [0.001, 5.023, 11.11], [10.283, 6.277, 10.13], [8.036, 4.36, 11.434], [1.12, 6.718, 9.354], [7.012, 6.582, 7.456], [9.42, 4.567, 12.294], [3.934, 6.487, 6.078], [3.164, 8.318, 9.52], [9.583, 1.3, 7.405], [5.411, 6.386, 5.384], [4.66, 1.943, 6.358], [0.157, 7.94, 5.136], [6.974, 6.236, 5.855], [0.57, 0.149, 12.087], [2.995, 2.219, 9.809], [7.241, 3.223, 10.628], [1.915, 0.639, 7.594], [9.534, 1.0, 5.802], [1.792, 3.168, 7.723], [2.84, 7.321, 5.219], [8.152, 7.243, 8.417], [7.395, 0.229, 8.02], [2.162, 9.77, 5.333], [4.149, 7.168, 7.52], [7.429, 4.682, 5.537], [3.195, 5.057, 6.303], [1.643, 8.293, 5.716], [4.151, 1.65, 12.048], [5.088, 6.555, 10.033], [9.048, 9.944, 5.534], [7.467, 2.858, 7.45], [8.117, 8.692, 12.356], [6.075, 4.049, 9.806], [5.536, 0.957, 11.517], [4.41, 3.12, 7.447], [1.981, 0.748, 5.948], [3.167, 2.78, 11.364], [0.602, 1.468, 9.666], [5.544, 8.941, 8.65], [1.937, 2.903, 12.336], [7.337, 3.072, 5.842], [9.196, 7.953, 7.388], [1.437, 8.235, 7.313], [3.209, 7.399, 14.955], [6.207, 8.719, 15.128], [8.028, 0.082, 16.297], [2.196, 0.522, 23.436], [0.444, 6.92, 23.86], [3.93, 9.017, 19.975], [2.2, 9.769, 21.852], [5.165, 0.808, 18.388], [5.697, 9.776, 21.848], [9.196, 0.523, 23.434], [5.697, 7.249, 22.049], [5.688, 4.387, 19.69], [5.696, 0.526, 23.432], [0.69, 3.266, 20.169], [3.914, 7.933, 13.613], [5.696, 1.999, 22.042], [9.106, 9.734, 19.766], [7.448, 8.363, 22.332], [7.447, 4.48, 23.805], [5.696, 5.775, 23.437], [0.448, 3.108, 22.334], [3.948, 4.48, 23.808], [1.981, 6.047, 17.911], [7.754, 8.754, 16.612], [0.596, 2.181, 18.396], [9.351, 3.208, 18.18], [1.76, 8.76, 18.07], [3.31, 8.738, 15.939], [2.252, 3.462, 17.938], [0.447, 4.478, 23.805], [9.197, 7.244, 22.039], [7.222, 5.606, 19.236], [7.45, 6.923, 23.859], [7.426, 3.295, 20.21], [7.448, 3.112, 22.331], [2.197, 7.241, 22.046], [0.456, 8.544, 20.223], [3.946, 8.361, 22.336], [8.976, 4.689, 19.564], [7.447, 9.73, 23.807], [0.445, 9.728, 23.802], [0.401, 1.232, 16.634], [2.197, 1.991, 22.044], [3.997, 6.218, 15.822], [2.465, 0.86, 18.371], [3.945, 6.921, 23.864], [3.955, 2.064, 17.335], [9.198, 1.994, 22.044], [0.389, 5.804, 19.994], [7.362, 3.672, 15.714], [2.024, 9.916, 19.736], [3.946, 3.112, 22.334], [2.264, 4.888, 16.203], [5.359, 3.473, 17.906], [0.329, 7.155, 18.551], [2.196, 5.772, 23.437], [5.696, 4.527, 21.85], [3.946, 1.671, 23.86], [3.948, 9.73, 23.809], [1.647, 10.158, 16.468], [7.446, 1.673, 23.857], [9.194, 9.772, 21.849], [7.463, 8.62, 20.299], [5.923, 9.887, 19.616], [9.198, 4.521, 21.848], [0.447, 1.67, 23.863], [0.22, 0.55, 19.568], [2.288, 4.655, 19.736], [9.32, 8.622, 18.09], [9.196, 5.774, 23.431], [6.15, 8.669, 17.996], [0.448, 8.358, 22.331], [2.199, 4.52, 21.853], [6.121, 5.423, 13.729], [4.145, 7.433, 17.998], [10.27, 8.065, 13.641], [6.179, 7.559, 13.024], [9.153, 5.082, 15.586], [1.719, 6.707, 14.922], [3.618, 3.516, 15.699], [9.521, 5.869, 17.817], [7.654, 0.495, 19.346], [8.813, 7.565, 15.382], [0.757, 9.73, 14.811], [0.735, 1.808, 13.886], [4.823, 10.271, 14.732], [3.057, 0.858, 15.739], [9.305, 5.84, 13.291], [5.482, 1.597, 15.751], [5.574, 3.79, 14.704], [0.703, 4.022, 15.5], [4.088, 5.776, 19.557], [3.843, 3.323, 20.252], [7.356, 1.935, 17.458]]}, "structure_after_r2SCAN": {"cell_angstrom": [10.5, 10.5, 29.0], "elements": "O O O O Si O O Si O Si O Si O O O O O Si Si O O Si Si Si O Si O O O Si O O O Si Si O O O Si O Si O O Si O Si O O Si O O O O O Si O O O O O O Si O Si Si O O O Si O O Si O O Hf O O O O O Hf O Hf Hf O O O Hf Hf O Hf Hf O O Hf Hf O O O O O O O O O Hf O O Hf Hf O O O O O O O Hf O O O Hf Hf Hf O Hf Hf O O O Hf O O O Hf O O O Hf O Hf O Hf O O Pm Pm Pm Pm O O O O O O Pm Ce O O O Ce O O O Pm", "tags": "111010101100111010101010011111110101000001110000000000011001110011110001112212122212112122222111111122121221212212112121112111222212211221112122111111111111111111111", "positions_angstrom": [[4.033, 4.218, 11.321], [7.665, 8.105, 9.689], [9.537, 3.078, 12.795], [5.884, 2.443, 5.408], [0.236, 0.131, 10.443], [0.564, 1.267, 5.323], [6.549, 2.316, 11.705], [8.22, 1.629, 8.208], [9.06, 6.042, 9.041], [4.698, 4.919, 10.003], [4.979, 0.571, 7.174], [3.121, 4.092, 7.591], [5.752, 10.259, 12.428], [0.932, 9.434, 9.596], [9.919, 7.61, 10.95], [8.508, 2.124, 5.169], [9.152, 10.172, 10.292], [9.2, 8.319, 5.786], [1.662, 8.211, 8.91], [8.0, 7.351, 5.18], [5.544, 0.737, 9.86], [5.835, 0.018, 8.427], [8.681, 8.724, 10.814], [1.862, 1.843, 8.686], [3.276, 1.653, 5.54], [4.522, 7.73, 8.952], [8.181, 2.262, 9.696], [3.497, 4.92, 8.921], [0.043, 4.962, 10.955], [10.306, 6.261, 10.055], [8.024, 4.468, 11.23], [1.153, 6.718, 9.315], [7.012, 6.582, 7.456], [9.427, 4.488, 12.09], [3.934, 6.487, 6.078], [3.161, 8.339, 9.523], [9.583, 1.3, 7.405], [5.411, 6.386, 5.384], [4.66, 1.943, 6.358], [0.157, 7.94, 5.136], [6.974, 6.236, 5.855], [0.584, 0.173, 11.978], [2.998, 2.207, 9.797], [7.222, 3.275, 10.543], [1.915, 0.639, 7.594], [9.534, 1.0, 5.802], [1.792, 3.168, 7.723], [2.84, 7.321, 5.219], [8.152, 7.243, 8.417], [7.395, 0.229, 8.02], [2.162, 9.77, 5.333], [4.149, 7.168, 7.52], [7.429, 4.682, 5.537], [3.195, 5.057, 6.303], [1.643, 8.293, 5.716], [4.153, 1.682, 12.02], [5.076, 6.568, 10.034], [9.048, 9.944, 5.534], [7.467, 2.858, 7.45], [8.09, 8.66, 12.282], [6.036, 4.054, 9.703], [5.539, 1.023, 11.468], [4.41, 3.12, 7.447], [1.981, 0.748, 5.948], [3.146, 2.786, 11.34], [0.569, 1.501, 9.614], [5.532, 8.952, 8.678], [1.926, 2.961, 12.288], [7.337, 3.072, 5.842], [9.196, 7.953, 7.388], [1.437, 8.235, 7.313], [3.125, 7.457, 14.417], [6.036, 8.363, 14.69], [7.252, -0.001, 15.702], [1.973, 0.644, 22.834], [0.22, 7.042, 23.258], [3.704, 9.137, 19.385], [1.976, 9.89, 21.249], [4.961, 0.763, 17.575], [5.474, 9.898, 21.246], [8.972, 0.645, 22.832], [5.473, 7.371, 21.447], [5.503, 4.528, 19.11], [5.473, 0.648, 22.83], [0.384, 3.425, 19.53], [3.791, 7.888, 13.038], [5.473, 2.121, 21.44], [8.879, 9.911, 19.183], [7.224, 8.484, 21.73], [7.224, 4.602, 23.203], [5.473, 5.897, 22.834], [0.225, 3.23, 21.732], [3.724, 4.601, 23.206], [1.74, 6.164, 17.344], [7.512, 8.626, 16.179], [0.368, 2.319, 17.752], [9.072, 3.277, 17.505], [1.623, 8.842, 17.552], [3.186, 8.804, 15.399], [2.066, 3.581, 17.38], [0.223, 4.6, 23.203], [8.974, 7.366, 21.437], [7.058, 5.714, 18.723], [7.226, 7.044, 23.256], [7.222, 3.375, 19.613], [7.224, 3.234, 21.729], [1.973, 7.363, 21.443], [0.226, 8.71, 19.641], [3.722, 8.482, 21.733], [8.79, 4.733, 19.021], [7.224, 9.852, 23.204], [0.222, 9.85, 23.2], [0.3, 1.329, 16.021], [1.973, 2.113, 21.442], [3.851, 6.33, 15.386], [2.271, 1.01, 17.845], [3.721, 7.043, 23.262], [3.725, 2.22, 16.766], [8.974, 2.116, 21.442], [0.245, 5.975, 19.495], [7.137, 3.759, 15.166], [1.797, 10.069, 19.179], [3.723, 3.234, 21.731], [2.084, 4.99, 15.644], [5.232, 3.48, 17.41], [0.119, 7.27, 18.037], [1.973, 5.894, 22.835], [5.473, 4.649, 21.248], [3.722, 1.793, 23.258], [3.724, 9.852, 23.207], [1.596, 10.209, 15.964], [7.222, 1.795, 23.255], [8.971, 9.894, 21.246], [7.244, 8.762, 19.69], [5.692, 9.942, 18.984], [8.974, 4.643, 21.245], [0.223, 1.791, 23.261], [-0.011, 0.698, 18.932], [2.088, 4.784, 19.15], [9.112, 8.769, 17.542], [8.973, 5.896, 22.829], [5.844, 8.607, 17.457], [0.224, 8.48, 21.729], [1.975, 4.642, 21.25], [5.959, 5.536, 13.132], [3.77, 7.577, 17.467], [10.13, 7.925, 13.432], [5.975, 7.651, 12.504], [8.945, 5.045, 15.297], [1.624, 6.769, 14.365], [3.469, 3.648, 15.169], [9.309, 5.951, 17.379], [7.396, 0.6, 18.68], [8.704, 7.451, 15.088], [0.515, 9.658, 14.515], [0.585, 1.772, 13.627], [5.078, 10.297, 14.673], [2.998, 0.916, 15.23], [9.358, 5.71, 13.132], [5.355, 1.851, 15.161], [5.424, 3.839, 13.995], [0.486, 4.084, 15.104], [3.881, 5.873, 18.92], [3.621, 3.438, 19.664], [7.039, 2.056, 16.889]]}, "notes_on_the_results": {"known_limit": "Where our DFT code holds a lanthanide's 4f shell in the core, it uses pslibrary's PAW files with an added f projector. That projector was set by agreement with VASP, so a repeat in VASP isn't wholly independent. "}, "run_times": ["melt and quench of 2 cells with the learned potential PET-MAD, 64 runs (165 atoms): 2,588 to 6,067 s each on 4 vCPUs (AMD EPYC, Intel Xeon).", "r²SCAN relaxation in our DFT code, 128 runs (165 atoms): 529 to 2,604 s each on 16 vCPUs (AMD EPYC, Intel Xeon).", "HSE06 single point in our DFT code, 4 runs (165 atoms): 817 to 1,322 s each on 16 vCPUs (AMD EPYC, Intel Xeon)."]}